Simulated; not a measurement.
{"formula": "RbLiThO3", "space_group": "Cmcm", "property": "Bader charges", "method": {"name": "r²SCAN, with Bader's analysis of the density", "program": "our DFT code", "known_error": "In our tests on over 100 crystals, our DFT code's and VASP's mean charges of an element differed by 0.01 e in the median, and by about 0.3 e at most, in perchlorates, where our DFT code's match a calculation with all the electrons."}, "notes": ["A Bader charge is not an oxidation state: in a salt it's usually smaller, and in an alloy it also counts how the atoms share the space.", "Our own script averages the atoms' charges, and gives any maximum of the density on a bond between two like atoms of a non-metal or metalloid to those atoms.", "The values leave out spin–orbit coupling.", "The remaining notes are on the crystal's structure and ground state.", "The gap in r²SCAN is typically 20 to 30% too narrow, by our tests.", "With spin–orbit coupling a gap in r²SCAN is usually too narrow, so it needn't be nearer the real one than the gap without."], "structure": {"cell": {"a": 3.674, "b": 12.305, "c": 9.233}, "sites": [["Rb", "4c", 0, 0.2645, 0.25], ["Li", "4c", 0, 0.5443, 0.25], ["Th", "4a", 0, 0, 0], ["O", "4c", 0, 0.9629, 0.25], ["O", "8f", 0, 0.3937, 0.5614]], "relaxed_in": "r²SCAN", "starting_structure": "a calculated one from the Alexandria database"}, "values": {"mean_charges_e": {"Rb": 0.84, "Li": 0.87, "Th": 2.64, "O": -1.45}, "mean_basin_volumes_Å3": {"Rb": 26.8, "Li": 3.0, "Th": 19.1, "O": 18.5}}, "ground_state": {"method": "r²SCAN", "program": "our DFT code", "energy_above_hull_meV_per_atom": 44, "magnetic_order": "none"}, "run_times": {"this_property": ["Our DFT code, r²SCAN single point with Bader charges (12 atoms, 180 k-points): 26 s on 4 vCPUs (Intel Xeon)."]}}